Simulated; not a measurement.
{"material": "amorphous Al₇₃Si₁₆Zr₁₁ oxide", "nominal_atomic_percent": {"Al": 27.7, "O": 62.05, "Si": 6.07, "Zr": 4.17}, "how_its_cells_were_made": "The learned potential PET-MAD-S 1.6 cooled 6 melts of about 101 atoms (starting temperature 3200 to 3500 K) at 70 to 76 K/ps, with its pressure corrected to DFT's, to 45% of their starting temperature, and then to 300 K in a few ps. VASP, in r²SCAN+rVV10 without spin, then relaxed each glass's atoms and volume at 0 K. Springs kept the hot anions from pairing. So fast a quench leaves more disorder than a real glass has, and the composition may really crystallise or unmix.", "cell": "Number 4 of 6. One cell's values scatter about the glass's.", "atoms_in_the_cell": {"Al": 28, "O": 62, "Si": 6, "Zr": 4}, "structure": {"method": "A learned potential's quench, last relaxed in r²SCAN+rVV10 by our DFT code.", "cubic_cell_side_angstrom": 10.395, "positions_angstrom": {"Al": [[0.24, 1.72, 7.15], [5.39, 3.46, 9.08], [8.08, 3.35, 8.02], [4.45, 8.36, 1.62], [3.13, 4.66, 6.22], [0.7, 7.23, 6.86], [10.04, 8.61, 9.08], [7.7, 0.81, 8.66], [1.35, 2.4, 1.16], [4.21, 3.59, 4.08], [9.1, 6.78, 1.02], [1.85, 9.55, 1.21], [3.3, 0.84, 3.28], [2.62, 7.15, 4.96], [6.96, 8.76, 10.11], [9.58, 4.54, 6.01], [9.15, 9.61, 6.23], [6.33, 5.07, 6.02], [2.61, 1.35, 9.39], [6.43, 0.34, 5.95], [5.19, 7.96, 5.19], [8.39, 5.56, 3.44], [3.0, 8.17, 9.11], [9.35, 0.43, 0.43], [0.3, 7.67, 3.51], [10.0, 5.5, 8.92], [4.51, 4.96, 0.99], [5.31, 6.13, 3.18]], "O": [[9.56, 6.98, 9.71], [2.58, 3.86, 4.72], [5.05, 6.59, 1.43], [8.96, 7.24, 3.48], [3.98, 4.48, 9.73], [8.78, 4.29, 9.34], [9.62, 8.31, 7.3], [2.94, 8.31, 0.47], [8.46, 5.24, 1.68], [7.83, 0.1, 6.98], [7.29, 2.89, 2.7], [4.18, 6.44, 4.55], [1.96, 2.97, 9.97], [2.22, 2.14, 2.7], [7.92, 4.27, 6.5], [0.37, 6.81, 1.65], [0.24, 3.13, 6.09], [8.96, 9.61, 4.45], [1.77, 1.23, 7.86], [7.92, 8.02, 1.14], [10.09, 5.75, 7.16], [6.79, 5.57, 4.22], [1.45, 8.19, 8.23], [2.77, 5.4, 1.24], [6.18, 10.17, 8.99], [0.98, 8.06, 5.24], [10.07, 2.01, 0.92], [3.35, 9.67, 2.47], [6.65, 2.42, 8.28], [3.55, 8.57, 5.68], [6.82, 1.78, 5.06], [4.72, 1.97, 3.55], [9.19, 1.96, 8.08], [0.72, 9.35, 2.85], [5.93, 6.83, 6.49], [6.09, 3.87, 0.31], [0.24, 0.18, 6.3], [4.84, 4.16, 5.66], [10.24, 1.44, 3.78], [2.77, 3.83, 7.66], [0.36, 9.55, 0.09], [7.87, 1.48, 10.37], [4.87, 0.51, 6.79], [4.15, 7.06, 8.47], [8.56, 9.69, 9.48], [2.19, 0.79, 0.58], [8.88, 10.28, 2.06], [3.47, 9.9, 8.65], [5.82, 9.19, 0.98], [4.34, 1.81, 9.12], [1.29, 5.36, 9.31], [1.7, 6.46, 3.52], [6.7, 7.39, 9.05], [6.47, 0.37, 2.85], [5.87, 4.96, 8.01], [5.5, 7.96, 3.3], [0.8, 4.15, 2.18], [6.42, 9.21, 5.12], [2.61, 0.77, 4.9], [2.18, 6.15, 6.34], [4.77, 4.48, 2.72], [9.67, 4.69, 4.3]], "Si": [[2.46, 4.3, 9.16], [1.48, 5.65, 2.06], [9.87, 10.36, 3.33], [4.84, 0.4, 8.4], [5.66, 6.62, 8.14], [6.42, 1.79, 3.51]], "Zr": [[2.32, 10.08, 6.42], [0.82, 3.11, 4.01], [7.24, 9.0, 2.88], [7.96, 3.28, 0.86]]}}, "density": {"method": "The volume that VASP's r²SCAN+rVV10 gave after the learned potential's quench.", "known_error": "It was 4% from the measured density (root mean square) in 45 oxide glasses and dense films.", "g_per_cm3": 3.37}, "thermal_conductivity": {"method": "Calculated by the harmonic theory of Allen and Feldman, in r²SCAN+rVV10 without spin, by our plane-wave PAW DFT code. That relaxed the cell's atoms again at its volume, to 0.003 eV/Å, and found its force constants by perturbation theory, at 500 eV and Γ. They were interpolated to 4×4×4 wavevectors, with the long-ranged forces of the Born charges. A mode's diffusivity sums its couplings to the others by the heat flux, and we gave that sum's delta function a Gaussian's standard deviation of 1.5 meV, which is four spacings of the lower half of the modes. The modes have Bose–Einstein statistics, and the structure is frozen at every temperature. Anharmonicity, the long free paths of sound waves, any electrons' heat and a film's interfaces are left out.", "known_error": "It usually reads low, and it failed its check on films. For about 55 bulk oxide glasses at room temperature, it gave a median 0.8 of the measured value, and 0.65 to 1.1 for eight in ten. About a quarter of those were measured as diffusivities, which we multiplied by our own heat capacities. For 19 oxide and nitride films the median was 0.8 too, but that range was 0.5 to 1.6, and it predicted the changes between one laboratory's films no better than assuming none. In–Zn and In–Ga–Zn oxides read 0.45 to 0.75, and no oxide of Hf or Zr could be checked. Other temperatures are nearly unchecked, and the cold values can be much lower still, as Si₃N₄'s was at 100 K.", "at_300_k_w_per_m_k": 1.28, "along_x_y_and_z_at_300_k_w_per_m_k": [1.25, 1.25, 1.34], "by_temperature_w_per_m_k": {"100 K": 0.512, "150 K": 0.794, "200 K": 1.01, "250 K": 1.16, "300 K": 1.28, "400 K": 1.42, "500 K": 1.51, "600 K": 1.56}}, "dielectric_response": {"method": "Perturbation theory in r²SCAN+rVV10 by our DFT code, on a shifted 2×2×2 mesh, with the ions' part from the harmonic modes at Γ. One soft mode can dominate that part in a cell.", "known_error": "These weren't themselves checked against measurements. In 356 oxide cells both constants were a median 2% above those of a method in VASP, whose static constant erred by about 25% against measured oxides. That one was 1.6 to 1.8 times too high for five of nine films with much La or Zr, and only 0.4 to 0.6 of the four highest measured constants, those of Nb₂O₅, SrTa₂O₆, LaLuO₃ and a bismuth borate.", "electronic_dielectric_constant": 2.96, "static_dielectric_constant": 8.88, "mean_born_charges_e": {"Al": 2.82, "O": -1.89, "Si": 3.26, "Zr": 4.63}}, "run_times": ["r²SCAN+rVV10 relaxation, perturbation theory with a field and Allen–Feldman sums in our DFT code (100 atoms): 362 s on 16 vCPUs (AMD EPYC)."]}